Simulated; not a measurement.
{"formula": "NbH10C4OS2Cl3", "space_group": "P1", "property": "Bader charges", "method": {"name": "r²SCAN+rVV10, with Bader's analysis of the density", "program": "our DFT code", "known_error": "In our tests on over 100 crystals, our DFT code's and VASP's mean charges of an element differed by 0.01 e in the median, and by about 0.3 e at most, in perchlorates, where our DFT code's match a calculation with all the electrons."}, "notes": ["Sites are numbered by element in the order of the structure's list, and are given only where an element's atoms differ by 0.05 e or more.", "A Bader charge is not an oxidation state: in a salt it's usually smaller, and in an alloy it also counts how the atoms share the space.", "Our own script averages the atoms' charges, and gives any maximum of the density on a bond between two like atoms of a non-metal or metalloid to those atoms.", "The remaining notes are on the crystal's structure and ground state.", "In a crystal of molecules, the gap in r²SCAN+rVV10 was typically 35 to 45% narrower than by G₀W₀ in our tests."], "structure": {"cell": {"a": 6.739, "b": 6.919, "c": 7.175, "alpha": 109.03, "beta": 98.81, "gamma": 113.83}, "sites": [["Nb", "1a", 0.0095, -0.0006, 0.0018], ["H", "1a", 0.1323, 0.0279, 0.5479], ["H", "1a", 0.2254, 0.8199, 0.551], ["H", "1a", 0.2152, 0.5188, 0.9097], ["H", "1a", 0.3535, 0.6584, 0.7624], ["H", "1a", 0.3883, 0.0555, 0.492], ["H", "1a", 0.4259, 0.4587, 0.8167], ["H", "1a", 0.4852, 0.577, 0.271], ["H", "1a", 0.6899, 0.4353, 0.0376], ["H", "1a", 0.7439, 0.8376, 0.4278], ["H", "1a", 0.8013, 0.482, 0.296], ["C", "1a", 0.2162, 0.9324, 0.4774], ["C", "1a", 0.375, 0.5909, 0.8771], ["C", "1a", 0.6502, 0.6984, 0.2697], ["C", "1a", 0.7794, 0.569, 0.198], ["O", "1a", 0.2776, 0.1001, 0.9802], ["S", "1a", 0.065, 0.7516, 0.2024], ["S", "1a", 0.5957, 0.8378, 0.1091], ["Cl", "1a", 0.109, 0.2961, 0.3386], ["Cl", "1a", 0.8166, 0.1261, 0.8105], ["Cl", "1a", 0.8291, 0.6146, 0.7278]], "relaxed_in": "r²SCAN+rVV10", "starting_structure": "a calculated one from the Materials Cloud three-dimensional crystals database, as copied in the data set Massive Atomic Diversity"}, "values": {"mean_charges_e": {"Nb": 2.43, "H": 0.08, "C": -0.12, "O": -0.89, "S": -0.05, "Cl": -0.6}, "charges_of_unlike_sites_e": {"C1": -0.14, "C2": -0.14, "C3": -0.1, "C4": -0.09}, "mean_basin_volumes_Å3": {"Nb": 11.3, "H": 6.1, "C": 9.7, "O": 19.4, "S": 21.7, "Cl": 31.6}}, "ground_state": {"method": "r²SCAN+rVV10", "program": "our DFT code", "energy_above_hull_meV_per_atom": 48, "magnetic_order": "none"}, "run_times": {"this_property": ["Our DFT code, r²SCAN+rVV10 single point with Bader charges (21 atoms, 150 k-points): 21 s on 16 vCPUs (AMD EPYC)."]}}